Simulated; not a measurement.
{"formula": "Ba8PtGa2", "space_group": "C2/m", "property": "plasma frequency and Fermi velocity", "method": {"name": "r²SCAN+rVV10", "program": "The DFT code and BoltzTraP2 26.3.1", "known_error": "In our tests on 28 metals, its plasma frequencies missed the measured ones by 13% in the median and were mostly too high, most of all in the magnets Fe and FeSn, at 1.7 and 2.6 times the measured."}, "notes": ["BoltzTraP2 interpolated the bands from 842 irreducible k-points. The sums over the Fermi surface are at 300 K, without spin–orbit coupling. The plasma frequency is Drude's, unscreened. All electrons are taken to have one mean free path λ, which isn't calculated. Correlations that make electrons heavier are left out.", "These are the figures of the magnetic order that is given, and can change much with that order.", "The remaining notes are on the crystal's structure and ground state.", "r²SCAN+rVV10 can give a metal moments that are too large, or that the real one lacks, and can choose the wrong order."], "caution": "The crystal's structure or ground state is in some doubt; see the notes after the results.", "structure": {"cell": {"a": 25.894, "b": 4.523, "c": 9.093, "beta": 91.11}, "sites": [["Ba", "4i", 0.1173, 0, 0.5176], ["Ba", "4i", 0.12, 0, 0.9938], ["Ba", "4i", 0.2507, 0, 0.2592], ["Ba", "4i", 0.4874, 0, 0.7674], ["Pt", "2a", 0, 0, 0], ["Ga", "4i", 0.3472, 0, 0.7361]], "relaxed_in": "r²SCAN+rVV10", "starting_structure": "a calculated one from the Alexandria database"}, "values": {"plasma_frequency_eV": 1.37, "rms_fermi_velocity_1e5_m_per_s": 2.41, "resistivity_times_mean_free_path_1e-16_ohm_m2": 69.2, "lowest_plasma_frequency_eV": 0.83, "highest_plasma_frequency_eV": 1.92, "resistivity_times_mean_free_path_along_best_axis_1e-16_ohm_m2": 39.7, "resistivity_times_mean_free_path_along_worst_axis_1e-16_ohm_m2": 147, "spin_polarisation_of_current_percent": 5}, "ground_state": {"method": "r²SCAN+rVV10", "program": "dft", "energy_above_hull_meV_per_atom": 42, "magnetic_order": "ferrimagnetic", "kind_of_order_is_decided_in_this_method": false}, "notes_on_the_results": {"notes": ["The plasma frequency is 1.92 eV along b, 1.12 at 18° from c and 0.83 at 18° from the normal to the bc plane, with a root mean square of 1.37.", "The resistivity times λ is 39.7 × 10⁻¹⁶ Ω m² along b, 88.0 at 24° from c and 147 at 5° from [101], with a harmonic mean of 69.2.", "The mean plasma frequency is 0.99 eV for the majority spin and 0.94 eV for the minority spin, which add in squares. In these sums the two spins have 0.27 and 0.32 states per eV and atom, with root-mean-square velocities of 2.59 and 2.25 × 10⁵ m/s. With one relaxation time, the current's spin polarisation is 5%, in favour of the majority spin.", "The remaining notes are on the crystal's structure and ground state.", "The magnetic order is undecided, since a rougher run with opposed spins, which are slight within the atomic spheres, ended near or below parallel spins and wasn't followed up.", "In its magnetic order, a distortion shifts atoms by up to 0.02 Å, which is averaged out in the structure that is given."]}, "run_times": {"this_property": ["r²SCAN+rVV10 single point with band energies, 7 runs (11 atoms, 270 k-points, spin-polarised): from 2.7 min (bands at 46 k-points) to 5.1 min (bands at 842 k-points) on 16 vCPUs (AMD EPYC), summing to 27 min.", "BoltzTraP2, band interpolation and Boltzmann transport, 4 runs (11 atoms, 14 bands): from 3 s (46 irreducible k-points) to 6 s (842 irreducible k-points) on 4 vCPUs (AMD EPYC), summing to 15 s.", "Together these used 7.1 vCPU-hours."]}}